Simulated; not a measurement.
{"title": "Sc dissolved in TiSi₂", "series": ["Guests in TiSi₂, on the Si site", "Guests in TiSi₂, on the Ti site", "Sc in silicides, on a metal's site", "Sc in silicides, on a non-metal's site"], "method": "Plane-wave PAW DFT in our DFT code, in a neutral periodic cell of the ideal crystal, of fixed size, at 0 K, with no zero-point energy or spin–orbit coupling. The learned potential PET-OMat-S 1.0 proposed starting structures, and gives none of the values. r²SCAN relaxed them with quicker settings: a 2×2×2 k-mesh, a smearing of 0.2 eV, coarser grids, larger cores for a host's late metals, and plane waves that fade out around 390 eV. r²SCAN's energies are single points at those structures, on a 6×6×5 mesh (interpolated from a coarser one) with that cutoff at 390 eV and a search for lower electronic and magnetic states, and are extrapolated from a smearing of 0.1 eV to none. PBEsol, RPBE and optB86b-vdW gave single points on the coarse mesh, with spin only where r²SCAN has moments and with those structures stretched to each one's own lattice, and take r²SCAN's correction for the mesh.", "definitions": "A solution energy is that of putting one guest atom in the crystal, and is positive where that costs energy. The guest comes from hexagonal close-packed Sc. A removed host atom goes to a reservoir at either of two limits. Each is where the host meets that pure element (hexagonal close-packed Ti; diamond-cubic Si) or, if that comes first, where the other element's vacancies cost nothing. Each method has its own limits, which are named as in r²SCAN. These are outer bounds, which ignore antisites, the host's other compounds and any that the guest would form. A relaxation volume is by how much the defect would swell the crystal at a fixed shape (which the bulk modulus also assumes), from the cell's pressure. The strain energy is roughly what that swelling would take off the solution energy, and hasn't been taken off. A route's highest saddle includes the making of any vacancy, and so is its activation energy in equilibrium, along its easiest direction. Routes and sites that aren't listed aren't compared, and may be lower.", "known_errors": "These solution energies haven't been checked against measurements. In compounds, activation energies were on average 51% off the measured ones, and 9 of 10 were too high. That misses our mark for the values. In tests, a final mesh 1.6 times as dense moved 9 solution energies by 0.03 eV on average (0.9% of their size, and 0.06 eV at most). Cells of twice the size moved 15 solution energies by 0.05 eV on average (1.4% of their size, and 0.19 eV at most). VASP in our DFT code's place moved 9 solution energies by 0.01 eV on average (0.3% of their size, and 0.03 eV at most).", "doubts": ["Some of these results are doubtful; see the notes after them."], "host": {"name": "TiSi₂", "structure": "the C54 phase", "space_group": "Fddd (70)", "r²SCAN lattice constants, Å": [4.779, 8.227, 8.523], "r²SCAN bulk modulus, GPa": 151, "supercell": "96 sites, at least 11.85 Å from their images", "formation energy, eV per atom": {"r²SCAN": -0.53, "PBEsol": -0.67, "RPBE": -0.52, "optB86b-vdW": -0.55}, "r²SCAN mean Bader charges, e": {"Ti": 1.25, "Si": -0.62}, "r²SCAN chemical potentials, in eV from the pure elements'": {"Ti-rich": {"Ti": 0.0, "Si": -0.79}, "Si-rich": {"Ti": -1.59, "Si": 0.0}}}, "sites": {"on the Ti site": {"solution energy, eV": {"against pure Ti": {"r²SCAN": 0.89, "PBEsol": 0.83, "RPBE": 0.8, "optB86b-vdW": 0.71}, "Ti-rich": {"r²SCAN": 0.89, "PBEsol": 0.83, "RPBE": 0.8, "optB86b-vdW": 0.71}, "Si-rich": {"r²SCAN": -0.7, "PBEsol": -1.18, "RPBE": -0.75, "optB86b-vdW": -0.94}}, "agreement": "r²SCAN, PBEsol, RPBE and optB86b-vdW put its value against pure Ti from 0.71 to 0.89 eV, a spread of 20% of r²SCAN's value.", "in r²SCAN": {"guest's nearest atoms' distances, Å": {"Si": [2.6, 2.6, 2.6, 2.6, 2.79, 2.79, 2.79, 2.79, 2.83, 2.83], "Ti": [3.2, 3.2, 3.2, 3.2]}, "guest's Bader charge, e": 1.38, "guest's Bader volume, Å³": 9.7, "guest's moment, μB": 0.0, "relaxation volume, Å³": 7.0, "those distances in the perfect crystal, Å": {"Si": [2.55, 2.55, 2.55, 2.55, 2.74, 2.74, 2.74, 2.74, 2.78, 2.78], "Ti": [3.19, 3.19, 3.19, 3.19]}, "guest's distance from the site, Å": 0.0, "largest move of a host atom, Å": 0.06, "strain energy of the fixed cell, eV": 0.02, "atoms around the guest (x y z from it, Å)": "Si 1.22 0.73 -2.18; Si -1.22 0.73 2.18; Si -1.22 -0.73 -2.18; Si 1.21 -0.74 2.18; Si -2.43 -1.37 0.01; Si -2.43 1.36 -0.01; Si 2.43 1.37 0.01; Si 2.43 -1.37 -0.01; Si 0.00 2.83 0.00; Si 0.00 -2.83 0.00; Ti 1.19 2.06 2.14; Ti -1.20 2.06 -2.14; Ti -1.19 -2.06 2.14; Ti 1.20 -2.07 -2.14"}}, "on the Si site": {"solution energy, eV": {"against pure Si": {"r²SCAN": 1.11, "PBEsol": 1.38, "RPBE": 1.14, "optB86b-vdW": 1.03}, "Ti-rich": {"r²SCAN": 0.32, "PBEsol": 0.37, "RPBE": 0.37, "optB86b-vdW": 0.21}, "Si-rich": {"r²SCAN": 1.11, "PBEsol": 1.38, "RPBE": 1.14, "optB86b-vdW": 1.03}}, "agreement": "r²SCAN, PBEsol, RPBE and optB86b-vdW put its value against pure Si from 1.03 to 1.38 eV, a spread of 32% of r²SCAN's value.", "in r²SCAN": {"guest's nearest atoms' distances, Å": {"Si": [2.66, 2.66, 2.75, 2.79, 2.79, 3.09, 3.09, 3.13, 3.13], "Ti": [2.69, 2.69, 2.81, 2.82, 2.91]}, "guest's Bader charge, e": 1.3, "guest's Bader volume, Å³": 10.4, "guest's moment, μB": 0.0, "relaxation volume, Å³": 11.2, "those distances in the perfect crystal, Å": {"Si": [2.52, 2.52, 2.67, 2.79, 2.79, 3.19, 3.19, 3.19, 3.19], "Ti": [2.55, 2.55, 2.74, 2.74, 2.78]}, "guest's distance from the site, Å": 0.02, "largest move of a host atom, Å": 0.15, "strain energy of the fixed cell, eV": 0.04, "atoms around the guest (x y z from it, Å)": "Si 1.27 0.64 -2.24; Si -1.27 0.64 2.24; Ti -1.25 -0.78 -2.25; Ti 1.25 -0.78 2.25; Si 0.00 2.75 0.00; Si 2.38 -1.46 0.04; Si -2.38 -1.46 -0.04; Ti 2.47 1.36 -0.01; Ti -2.47 1.36 0.01; Ti 0.00 -2.91 0.00; Si -1.16 1.95 -2.10; Si 1.16 1.95 2.10; Si 1.15 -2.02 -2.09; Si -1.15 -2.02 2.09"}}}, "compared": {"Ti-rich": {"lowest of these sites": {"r²SCAN": "Si site", "PBEsol": "Si site", "RPBE": "Si site", "optB86b-vdW": "Si site"}, "each route's highest saddle over the guest on its lowest site, eV": {"by Ti vacancies": {"r²SCAN": 8.56, "PBEsol": 8.46, "RPBE": 7.81, "optB86b-vdW": 8.14}}}, "Si-rich": {"lowest of these sites": {"r²SCAN": "Ti site", "PBEsol": "Ti site", "RPBE": "Ti site", "optB86b-vdW": "Ti site"}, "each route's highest saddle over the guest on its lowest site, eV": {"by Ti vacancies": {"r²SCAN": 6.4, "PBEsol": 5.99, "RPBE": 5.83, "optB86b-vdW": 5.99}}}}, "notes_on_the_results": {"doubts": ["The route by Ti vacancies has doubts, which its own record lists."]}, "run_times": ["r²SCAN relaxation of the perfect supercell, in our DFT code (96 atoms): 31 s on 16 vCPUs (AMD EPYC).", "r²SCAN single points at the full cutoff, on the fine mesh with a search for lower electronic states, and on the coarse mesh, in our DFT code (96 atoms): 373 s on 16 vCPUs (AMD EPYC).", "single points in PBEsol, RPBE, optB86b-vdW, in our DFT code (96 atoms): 50 s on 8 vCPUs (AMD EPYC).", "relaxations of a reference crystal or molecule in each functional, in our DFT code, 8 runs (2 to 8 atoms): 5 to 85 s each on 8 vCPUs (AMD EPYC).", "a search for single sites' forms with the learned potential PET-OMat-S 1.0, which only proposes structures, 2 runs (96 atoms): 76 to 86 s each on 4 vCPUs (AMD EPYC).", "r²SCAN relaxations of one site, in our DFT code, 2 runs (96 atoms): 38 to 45 s each on 8 vCPUs (AMD EPYC).", "r²SCAN single points at the full cutoff, on the fine mesh with a search for lower electronic states, and on the coarse mesh, in our DFT code, 2 runs (96 atoms): 24 to 32 s each on one H100.", "single points in PBEsol, RPBE, optB86b-vdW, in our DFT code, 2 runs (96 atoms): 11 to 13 s each on one H100."]}